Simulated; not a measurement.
{"formula": "Mn2SiO4", "space_group": "Pnma", "property": "magnetic order and moments", "units": {"net spin moment": "μB per formula unit", "spin moment of Mn": "μB"}, "notes": ["An atom's calculated moment is the spin within a sphere whose radius is about 0.4 of its shortest bond. That isn't what is measured: in an ionic crystal it leaves out part of the ion's spin, a tenth in one test. So no difference from a measured moment is worked out.", "The measured volume is a single paper's, mostly at room temperature, and other papers' can differ from it by 1 or 2%.", "A ground state's magnetic order is among collinear orders.", "A ground state's net spin moment is of the spins alone.", "A ground state's spin moment of Mn is of the spin within an atomic sphere.", "A hybrid's magnetic order is among a few collinear orders from r²SCAN's search.", "The starting structure is a measured one from the Crystallography Open Database, with 28 atoms in the primitive cell.", "The ground states with a U are in PBE+U (U = 3.9 eV on Mn) and r²SCAN+U (U = 1.7 eV on Mn).", "Each ground state has the lowest of a few collinear magnetic orders, which needn't be the real crystal's.", "A method without structure_from relaxed the crystal itself. Its time sums all of its runs on this crystal, with any search of magnetic orders. A method with structure_from starts from that ground state, whose runs its time leaves out, and so does one with relaxed_again_from, which then relaxes the crystal by its own method. Runs on elements and free atoms, which many crystals share, are mostly left out too. Machines differ, so like runs' times can differ severalfold. K-points are counted before symmetry."], "caution": "Some of these results are doubtful; see the notes after them.", "calculated": {"the local density approximation": [{"method": "LDA", "program": "our DFT code", "qualified_as": {"net spin moment": "in its own antiferromagnetic order"}, "values": {"magnetic order": "antiferromagnetic", "net spin moment": 0.0, "spin moment of Mn": 4.0}, "volume_above_measured_percent": -6.9, "vCPU_hours": 4.4, "longest_run": "Our DFT code, LDA relaxation (28 atoms, 72 k-points, spin-polarised, 10 steps): 2.3 min on 16 vCPUs (AMD EPYC)"}], "GGAs": [{"method": "AM05", "program": "VASP 6.6.1", "qualified_as": {"net spin moment": "in its own antiferromagnetic order"}, "values": {"magnetic order": "antiferromagnetic", "net spin moment": 0.0, "spin moment of Mn": 4.09}, "volume_above_measured_percent": -1.9}, {"method": "BLYP", "program": "our DFT code", "qualified_as": {"net spin moment": "in its own antiferromagnetic order"}, "caution": "Some of these results are doubtful; see the notes after them.", "values": {"magnetic order": "antiferromagnetic", "net spin moment": 0.0, "spin moment of Mn": 4.15}, "volume_above_measured_percent": 4.5, "vCPU_hours": 4.3, "longest_run": "Our DFT code, BLYP relaxation (28 atoms, 60 k-points, spin-polarised, 9 steps): 92 s on 16 vCPUs (AMD EPYC)"}, {"method": "PBE", "program": "VASP 6.6.1", "qualified_as": {"net spin moment": "in its own antiferromagnetic order"}, "caution": "Some of these results are doubtful; see the notes after them.", "values": {"magnetic order": "antiferromagnetic", "net spin moment": 0.0, "spin moment of Mn": 4.14}, "volume_above_measured_percent": 1.5}, {"method": "PBE", "program": "our DFT code", "qualified_as": {"net spin moment": "in its own antiferromagnetic order"}, "caution": "Some of these results are doubtful; see the notes after them.", "values": {"magnetic order": "antiferromagnetic", "net spin moment": 0.0, "spin moment of Mn": 4.13}, "volume_above_measured_percent": 1.4, "vCPU_hours": 2.3, "longest_run": "Our DFT code, PBE relaxation (28 atoms, 36 k-points, spin-polarised, 10 steps): 1.7 min on 16 vCPUs (Intel Xeon)"}, {"method": "PBEsol", "program": "our DFT code", "qualified_as": {"net spin moment": "in its own antiferromagnetic order"}, "values": {"magnetic order": "antiferromagnetic", "net spin moment": 0.0, "spin moment of Mn": 4.08}, "volume_above_measured_percent": -2.8, "vCPU_hours": 3.6, "longest_run": "Our DFT code, PBEsol relaxation (28 atoms, 36 k-points, spin-polarised, 10 steps): 1.7 min on 16 vCPUs (AMD EPYC)"}, {"method": "PBEsol", "program": "VASP 6.6.1", "qualified_as": {"net spin moment": "in its own antiferromagnetic order"}, "values": {"magnetic order": "antiferromagnetic", "net spin moment": 0.0, "spin moment of Mn": 4.08}, "volume_above_measured_percent": -2.7}, {"method": "revPBE", "program": "our DFT code", "qualified_as": {"net spin moment": "in its own antiferromagnetic order"}, "caution": "Some of these results are doubtful; see the notes after them.", "values": {"magnetic order": "antiferromagnetic", "net spin moment": 0.0, "spin moment of Mn": 4.17}, "volume_above_measured_percent": 4.3, "vCPU_hours": 2.4, "longest_run": "Our DFT code, revPBE relaxation (28 atoms, 36 k-points, spin-polarised, 11 steps): 69 s on 16 vCPUs (AMD EPYC)"}, {"method": "RPBE", "program": "our DFT code", "qualified_as": {"net spin moment": "in its own antiferromagnetic order"}, "values": {"magnetic order": "antiferromagnetic", "net spin moment": 0.0, "spin moment of Mn": 4.04}, "volume_above_measured_percent": 9.6, "vCPU_hours": 8.4, "longest_run": "Our DFT code, RPBE relaxation (28 atoms, 36 k-points, spin-polarised, 22 steps): 5.3 min on 16 vCPUs (AMD EPYC)", "notes_on_the_results": {"notes": ["Its relaxed structure has space group P2_12_12_1."]}}], "GGAs with dispersion forces": [{"method": "BEEF-vdW", "program": "VASP 6.6.1", "qualified_as": {"net spin moment": "in its own antiferromagnetic order"}, "values": {"magnetic order": "antiferromagnetic", "net spin moment": 0.0, "spin moment of Mn": 4.18}, "volume_above_measured_percent": 3.5}, {"method": "optB86b-vdW", "program": "VASP 6.6.1", "qualified_as": {"net spin moment": "in its own antiferromagnetic order"}, "values": {"magnetic order": "antiferromagnetic", "net spin moment": 0.0, "spin moment of Mn": 4.12}, "volume_above_measured_percent": -0.9}, {"method": "optB88-vdW", "program": "VASP 6.6.1", "qualified_as": {"net spin moment": "in its own antiferromagnetic order"}, "values": {"magnetic order": "antiferromagnetic", "net spin moment": 0.0, "spin moment of Mn": 4.13}, "volume_above_measured_percent": -0.1}, {"method": "PBE+D3", "program": "our DFT code", "qualified_as": {"net spin moment": "in its own antiferromagnetic order"}, "caution": "Some of these results are doubtful; see the notes after them.", "values": {"magnetic order": "antiferromagnetic", "net spin moment": 0.0, "spin moment of Mn": 4.11}, "volume_above_measured_percent": -1.4, "vCPU_hours": 3.7, "longest_run": "Our DFT code, PBE+D3 relaxation (28 atoms, 60 k-points, spin-polarised, 6 steps): 95 s on 16 vCPUs (Intel Xeon)"}, {"method": "rev-vdW-DF2", "program": "VASP 6.6.1", "qualified_as": {"net spin moment": "in its own antiferromagnetic order"}, "values": {"magnetic order": "antiferromagnetic", "net spin moment": 0.0, "spin moment of Mn": 4.11}, "volume_above_measured_percent": -0.7}, {"method": "revPBE+D3", "program": "our DFT code", "qualified_as": {"net spin moment": "in its own antiferromagnetic order"}, "caution": "Some of these results are doubtful; see the notes after them.", "values": {"magnetic order": "antiferromagnetic", "net spin moment": 0.0, "spin moment of Mn": 4.13}, "volume_above_measured_percent": -1.4, "vCPU_hours": 2.1, "longest_run": "Our DFT code, revPBE+D3 relaxation (28 atoms, 36 k-points, spin-polarised, 7 steps): 58 s on 16 vCPUs (AMD EPYC)"}, {"method": "rVV10", "program": "VASP 6.6.1", "qualified_as": {"net spin moment": "in its own antiferromagnetic order"}, "values": {"magnetic order": "antiferromagnetic", "net spin moment": 0.0, "spin moment of Mn": 3.96}, "volume_above_measured_percent": 2.9, "notes_on_the_results": {"notes": ["Its relaxed structure has space group P2_12_12_1."]}}, {"method": "vdW-DF-cx", "program": "VASP 6.6.1", "qualified_as": {"net spin moment": "in its own antiferromagnetic order"}, "values": {"magnetic order": "antiferromagnetic", "net spin moment": 0.0, "spin moment of Mn": 4.11}, "volume_above_measured_percent": -1.6}, {"method": "vdW-DF2", "program": "VASP 6.6.1", "qualified_as": {"net spin moment": "in its own antiferromagnetic order"}, "caution": "Some of these results are doubtful; see the notes after them.", "values": {"magnetic order": "antiferromagnetic", "net spin moment": 0.0, "spin moment of Mn": 4.16}, "volume_above_measured_percent": 5.7}, {"method": "vdW-DF3-opt2", "program": "VASP 6.6.1", "qualified_as": {"net spin moment": "in its own antiferromagnetic order"}, "values": {"magnetic order": "antiferromagnetic", "net spin moment": 0.0, "spin moment of Mn": 4.11}, "volume_above_measured_percent": -1.3}], "meta-GGAs": [{"method": "LAK", "program": "VASP 6.6.1", "qualified_as": {"net spin moment": "in its own antiferromagnetic order"}, "values": {"magnetic order": "antiferromagnetic", "net spin moment": 0.0, "spin moment of Mn": 4.25}, "volume_above_measured_percent": 1.1}, {"method": "MS2", "program": "VASP 6.6.1", "qualified_as": {"net spin moment": "in its own antiferromagnetic order"}, "caution": "Some of these results are doubtful; see the notes after them.", "values": {"magnetic order": "antiferromagnetic", "net spin moment": 0.0, "spin moment of Mn": 4.17}, "volume_above_measured_percent": -1.2}, {"method": "revTPSS", "program": "VASP 6.6.1", "qualified_as": {"net spin moment": "in its own antiferromagnetic order"}, "values": {"magnetic order": "antiferromagnetic", "net spin moment": 0.0, "spin moment of Mn": 4.14}, "volume_above_measured_percent": -0.7}, {"method": "r²SCAN", "program": "our DFT code", "qualified_as": {"net spin moment": "in its own antiferromagnetic order"}, "values": {"magnetic order": "antiferromagnetic", "net spin moment": 0.0, "spin moment of Mn": 4.21}, "volume_above_measured_percent": -1.0, "vCPU_hours": 3.6, "longest_run": "Our DFT code, r²SCAN relaxation (28 atoms, 36 k-points, spin-polarised, 6 steps): 1.7 min on 16 vCPUs (Intel Xeon)"}, {"method": "r²SCAN", "program": "VASP 6.6.1", "qualified_as": {"net spin moment": "in its own antiferromagnetic order"}, "values": {"magnetic order": "antiferromagnetic", "net spin moment": 0.0, "spin moment of Mn": 4.21}, "volume_above_measured_percent": -0.9}, {"method": "r²SCAN", "program": "ABINIT 10.8.3", "qualified_as": {"net spin moment": "in its own antiferromagnetic order"}, "values": {"magnetic order": "antiferromagnetic", "net spin moment": 0.0, "spin moment of Mn": 4.21}, "volume_above_measured_percent": -1.0}, {"method": "r²SCAN+D3", "program": "our DFT code", "qualified_as": {"net spin moment": "in its own antiferromagnetic order"}, "caution": "Some of these results are doubtful; see the notes after them.", "values": {"magnetic order": "antiferromagnetic", "net spin moment": 0.0, "spin moment of Mn": 4.21}, "volume_above_measured_percent": -2.0, "vCPU_hours": 4.2, "longest_run": "Our DFT code, r²SCAN+D3 relaxation (28 atoms, 36 k-points, spin-polarised, 13 steps): 3.1 min on 16 vCPUs (Intel Xeon)"}, {"method": "r²SCAN+D4", "program": "our DFT code", "qualified_as": {"net spin moment": "in its own antiferromagnetic order"}, "values": {"magnetic order": "antiferromagnetic", "net spin moment": 0.0, "spin moment of Mn": 4.2}, "volume_above_measured_percent": -1.9, "vCPU_hours": 3.0, "longest_run": "Our DFT code, r²SCAN+D4 single point (56 atoms, 8 k-points, spin-polarised, light settings): 92 s on 4 vCPUs (Intel Xeon)"}, {"method": "r²SCAN+rVV10", "program": "our DFT code", "qualified_as": {"net spin moment": "in its own antiferromagnetic order"}, "values": {"magnetic order": "antiferromagnetic", "net spin moment": 0.0, "spin moment of Mn": 4.2}, "volume_above_measured_percent": -2.1, "vCPU_hours": 4.4, "longest_run": "Our DFT code, r²SCAN+rVV10 relaxation (28 atoms, 36 k-points, spin-polarised, 6 steps): 2.2 min on 16 vCPUs (Intel Xeon)"}, {"method": "SCAN", "program": "VASP 6.6.1", "qualified_as": {"net spin moment": "in its own antiferromagnetic order"}, "values": {"magnetic order": "antiferromagnetic", "net spin moment": 0.0, "spin moment of Mn": 4.21}, "volume_above_measured_percent": -1.7}], "functionals with a Hubbard U": [{"method": "PBE+U", "program": "our DFT code", "qualified_as": {"net spin moment": "in its own antiferromagnetic order"}, "values": {"magnetic order": "antiferromagnetic", "net spin moment": 0.0, "spin moment of Mn": 4.25}, "volume_above_measured_percent": 4.4, "vCPU_hours": 5.8, "longest_run": "Our DFT code, PBE+U relaxation (28 atoms, 120 k-points, spin-polarised, 9 steps): 5.3 min on 16 vCPUs (AMD EPYC)"}, {"method": "r²SCAN+U", "program": "our DFT code", "qualified_as": {"net spin moment": "in its own antiferromagnetic order"}, "values": {"magnetic order": "antiferromagnetic", "net spin moment": 0.0, "spin moment of Mn": 4.26}, "volume_above_measured_percent": 0.1, "vCPU_hours": 4.2, "longest_run": "Our DFT code, r²SCAN+U relaxation (28 atoms, 120 k-points, spin-polarised, 6 steps): 3.5 min on 16 vCPUs (AMD EPYC)"}], "hybrid functionals": [{"method": "B3LYP", "program": "our DFT code", "qualified_as": {"net spin moment": "in its own antiferromagnetic order"}, "values": {"magnetic order": "antiferromagnetic", "net spin moment": 0.0, "spin moment of Mn": 4.25}, "volume_above_measured_percent": 2.3, "vCPU_hours": 15, "longest_run": "Our DFT code, B3LYP relaxation (28 atoms, 18 k-points, spin-polarised, 7 steps): 19 min on 16 vCPUs (AMD EPYC)"}, {"method": "HSE06", "program": "our DFT code", "qualified_as": {"net spin moment": "in its own antiferromagnetic order"}, "values": {"magnetic order": "antiferromagnetic", "net spin moment": 0.0, "spin moment of Mn": 4.26}, "volume_above_measured_percent": -0.1, "vCPU_hours": 12, "longest_run": "Our DFT code, HSE06 relaxation (28 atoms, 18 k-points, spin-polarised, 5 steps): 8.8 min on 16 vCPUs (AMD EPYC)"}, {"method": "HSE06+D3", "program": "our DFT code", "qualified_as": {"net spin moment": "in its own antiferromagnetic order"}, "caution": "Some of these results are doubtful; see the notes after them.", "values": {"magnetic order": "antiferromagnetic", "net spin moment": 0.0, "spin moment of Mn": 4.25}, "volume_above_measured_percent": -2.2, "vCPU_hours": 29, "longest_run": "Our DFT code, HSE06+D3 relaxation (28 atoms, 18 k-points, spin-polarised, 14 steps): 28 min on 16 vCPUs (Intel Xeon)"}, {"method": "HSEsol", "program": "our DFT code", "qualified_as": {"net spin moment": "in its own antiferromagnetic order"}, "values": {"magnetic order": "antiferromagnetic", "net spin moment": 0.0, "spin moment of Mn": 4.23}, "volume_above_measured_percent": -2.9, "vCPU_hours": 12, "longest_run": "Our DFT code, HSEsol relaxation (28 atoms, 18 k-points, spin-polarised, 5 steps): 7.1 min on 16 vCPUs (AMD EPYC)"}, {"method": "PBE0", "program": "our DFT code", "qualified_as": {"net spin moment": "in its own antiferromagnetic order"}, "values": {"magnetic order": "antiferromagnetic", "net spin moment": 0.0, "spin moment of Mn": 4.26}, "volume_above_measured_percent": -0.1, "vCPU_hours": 13, "longest_run": "Our DFT code, PBE0 relaxation (28 atoms, 18 k-points, spin-polarised, 6 steps): 10 min on 16 vCPUs (AMD EPYC)"}, {"method": "r²SCAN0", "program": "our DFT code", "qualified_as": {"net spin moment": "in its own antiferromagnetic order"}, "values": {"magnetic order": "antiferromagnetic", "net spin moment": 0.0, "spin moment of Mn": 4.29}, "volume_above_measured_percent": -1.6, "vCPU_hours": 12, "longest_run": "Our DFT code, r²SCAN0 relaxation (28 atoms, 18 k-points, spin-polarised, 5 steps): 8.4 min on 16 vCPUs (AMD EPYC)"}, {"method": "r²SCANh", "program": "our DFT code", "qualified_as": {"net spin moment": "in its own antiferromagnetic order"}, "values": {"magnetic order": "antiferromagnetic", "net spin moment": 0.0, "spin moment of Mn": 4.25}, "volume_above_measured_percent": -1.2, "vCPU_hours": 9.6, "longest_run": "Our DFT code, r²SCANh relaxation (28 atoms, 18 k-points, spin-polarised, 4 steps): 5.2 min on 16 vCPUs (AMD EPYC)"}]}, "without_a_value": [{"methods": ["r²SCAN-L in VASP"], "why": "Our set-up doesn't run it."}, {"methods": ["OFR2 in VASP"], "why": "Our set-up doesn't run it."}], "notes_on_the_results": {"notes_on_several_methods": [{"methods": ["BLYP", "PBE", "revPBE", "vdW-DF2", "MS2"], "note": "The order that is lowest in the list has no final run to set against this one, so the pattern of the opposed spins is in doubt."}, {"methods": ["PBE+D3", "revPBE+D3", "r²SCAN+D3", "HSE06+D3"], "note": "D3's coefficients change steeply with this crystal's size, which may have given it a false cell, energy, modulus or magnetic order."}]}}